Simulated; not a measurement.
{"formula": "NaSi6", "space_group": "Cmcm", "property": "Bader charges", "method": {"name": "r²SCAN, with Bader's analysis of the density", "program": "our DFT code", "known_error": "In our tests on over 100 crystals, our DFT code's and VASP's mean charges of an element differed by 0.01 e in the median, and by about 0.3 e at most, in perchlorates, where our DFT code's match a calculation with all the electrons."}, "notes": ["A Bader charge is not an oxidation state: in a salt it's usually smaller, and in an alloy it also counts how the atoms share the space.", "Our own script averages the atoms' charges, and gives any maximum of the density on a bond between two like atoms of a non-metal or metalloid to those atoms.", "Electrons between the atoms, as in an electride, count as an atom's unless the density has a maximum there."], "structure": {"cell": {"a": 4.085, "b": 10.589, "c": 12.324}, "sites": [["Na", "4c", 0, 0.2126, 0.25], ["Si", "8f", 0, 0.067, 0.6541], ["Si", "8f", 0, 0.2557, 0.5493], ["Si", "8f", 0, 0.473, 0.5942]], "relaxed_in": "r²SCAN", "starting_structure": "a calculated one from the Materials Project"}, "values": {"mean_charges_e": {"Na": 0.84, "Si": -0.14}, "mean_basin_volumes_Å3": {"Na": 9.8, "Si": 20.6}}, "ground_state": {"method": "r²SCAN", "program": "our DFT code", "energy_above_hull_meV_per_atom": 63, "magnetic_order": "none"}, "run_times": {"this_property": ["Our DFT code, r²SCAN single point with Bader charges (14 atoms, 324 k-points): 8 s on 16 vCPUs (AMD EPYC)."]}}